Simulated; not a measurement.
{"formula": "BaCa4Te5", "space_group": "C2/m", "property": "Seebeck coefficient against doping and temperature", "of": {"carriers": "electrons"}, "method": {"name": "Boltzmann equation at a constant relaxation time, on HSE06's bands with spin–orbit coupling, as our own script fitted them to its levels and r²SCAN's", "program": "The DFT code and BoltzTraP2 26.3.1", "known_error": "In our only tests with gaps over 1 eV in r²SCAN, on three oxides and TiCoSb, whose gaps reach 2.2 eV, it fell short of all 14 measured coefficients, typically by a third."}, "notes": ["BoltzTraP2 interpolated the bands from 443 k-points that symmetry leaves distinct, and misses further points near the edges by about 1 meV.", "Each mass is that of one parabolic band with as many electrons and the same conductivity or Seebeck coefficient.", "The values without an axis are for grains of all orientations side by side. In so low a symmetry the axes are the conductivity's principal ones, which are found anew at each doping and temperature.", "While one sign of carrier conducts, the coefficient depends on how the relaxation time changes with energy, and not on its length. The second set of values has scattering in proportion to the density of states, which in doped crystals missed measurements by more, nearly always falling short, and sometimes had the wrong sign.", "The highest power factor is sought among the dopings of 10¹⁷ to 10²¹ per cm³ that give the coefficient the carriers' own sign, and leave the Fermi level within 0.5 eV of the gap.", "Doping only moves the Fermi level in the static crystal's bands, which is crude at 10²¹ per cm³. Phonon drag and polarons are left out, and whether the crystal can be so doped or so heated isn't calculated.", "The remaining notes are on the crystal's structure and ground state.", "The gap in r²SCAN+rVV10 is typically 20 to 30% too narrow, by our tests.", "With spin–orbit coupling a gap in r²SCAN+rVV10 is usually too narrow, so it needn't be nearer the real one than the gap without."], "caution": "Some of these results are doubtful; see the notes after them.", "values": {"net_doping_per_cm3": [1e+18, 1e+19, 1e+20, 1e+21], "seebeck_coefficient_microvolt_per_K": {"300 K": [-478, -284, -115, -27], "600 K": [-571, -374, -187, -50], "900 K": [-623, -426, -233, -71]}, "seebeck_coefficient_with_scattering_by_density_of_states_microvolt_per_K": {"300 K": [-407, -222, -80, -16], "600 K": [-515, -319, -142, -29], "900 K": [-570, -373, -186, -43]}, "seebeck_coefficient_by_axis_microvolt_per_K": {"best conducting": {"300 K": [-472, -279, -113, -31], "600 K": [-569, -372, -186, -59], "900 K": [-624, -427, -235, -81]}, "second": {"300 K": [-472, -279, -113, -29], "600 K": [-567, -370, -184, -50], "900 K": [-620, -422, -230, -70]}, "third": {"300 K": [-494, -297, -119, -21], "600 K": [-578, -381, -191, -40], "900 K": [-626, -428, -233, -60]}}, "conductivity_over_relaxation_time_1e18_per_ohm_m_s": {"300 K": [0.078, 0.78, 7.6, 66], "600 K": [0.075, 0.75, 7.4, 64], "900 K": [0.073, 0.72, 7.1, 62]}, "conductivity_over_relaxation_time_by_axis_1e18_per_ohm_m_s": {"best conducting": {"300 K": [0.085, 0.84, 8.0, 70], "600 K": [0.08, 0.79, 7.7, 70], "900 K": [0.076, 0.76, 7.5, 69]}, "second": {"300 K": [0.084, 0.83, 7.8, 67], "600 K": [0.078, 0.78, 7.5, 65], "900 K": [0.074, 0.74, 7.2, 62]}, "third": {"300 K": [0.065, 0.66, 7.0, 61], "600 K": [0.069, 0.69, 6.9, 58], "900 K": [0.068, 0.68, 6.7, 55]}}, "undoped_seebeck_coefficient_microvolt_per_K": {"900 K": -257}, "undoped_seebeck_coefficient_with_scattering_by_density_of_states_microvolt_per_K": {"900 K": -79}, "undoped_seebeck_coefficient_by_axis_microvolt_per_K": {"best conducting": {"900 K": -295}, "second": {"900 K": -265}, "third": {"900 K": -208}}, "undoped_conductivity_over_relaxation_time_1e18_per_ohm_m_s": {"900 K": 4.4e-05}, "undoped_conductivity_over_relaxation_time_by_axis_1e18_per_ohm_m_s": {"best conducting": {"900 K": 4.5e-05}, "second": {"900 K": 4.5e-05}, "third": {"900 K": 4.3e-05}}, "undoped_carriers_of_each_sign_per_cm3": {"900 K": 370000000000000.0}, "fermi_level_above_the_conduction_band_bottom_eV": {"300 K": [-0.07, -0.01, 0.09, 0.38], "600 K": [-0.2, -0.08, 0.06, 0.37], "900 K": [-0.36, -0.18, 0.02, 0.36]}, "conductivity_mass_in_electron_masses": {"300 K": [0.36, 0.36, 0.37, 0.43], "600 K": [0.37, 0.37, 0.38, 0.44], "900 K": [0.39, 0.39, 0.39, 0.46]}, "seebeck_mass_in_electron_masses": {"300 K": [0.89, 0.9, 0.92, 0.91], "600 K": [0.91, 0.91, 0.92, 0.85], "900 K": [0.91, 0.91, 0.91, 0.82]}, "highest_power_factor_over_relaxation_time_1e10_W_per_m_K2_s": {"300 K": 10, "600 K": 28, "900 K": 46}, "doping_at_that_power_factor_per_cm3": {"300 K": 8e+19, "600 K": 2e+20, "900 K": 3e+20}, "seebeck_coefficient_at_that_power_factor_microvolt_per_K": {"300 K": -132, "600 K": -138, "900 K": -148}, "gap_of_these_bands_eV": 1.93}, "structure": {"cell": {"a": 15.209, "b": 4.579, "c": 11.258, "beta": 119.51}, "sites": [["Ba", "2a", 0, 0, 0], ["Ca", "4i", 0.2017, 0, 0.7928], ["Ca", "4i", 0.4038, 0, 0.6006], ["Te", "2c", 0, 0, 0.5], ["Te", "4i", 0.2057, 0, 0.3143], ["Te", "4i", 0.3903, 0, 0.1091]], "relaxed_in": "r²SCAN+rVV10", "starting_structure": "a calculated one from the Alexandria database"}, "ground_state": {"method": "r²SCAN+rVV10", "program": "dft", "energy_above_hull_meV_per_atom": 26, "magnetic_order": "none"}, "notes_on_the_results": {"notes": ["The bands are r²SCAN's, corrected by a fit to HSE06's own levels at 37 k-points. Near the edges the fit misses a point that is left out of it by about 2 meV, on average.", "The bands have a gap of 1.93 eV, against a gap of 1.60 eV in r²SCAN with spin–orbit coupling.", "Within 0.3 eV of their bottom, the conduction bands have minima at the zone-boundary point k = (1, 0, 0) (one valley) and at the zone-boundary point k = (0.5, 0.5, 0) (2 valleys, 0.01 eV higher). Here k is in the reciprocal axes of the conventional cell. Valleys with a barrier of under 15 meV between them count as one.", "The undoped values hang on the gap, and the coefficient above all on the assumption that electrons and holes have the same relaxation time. At 900 K they hold only for a perfect crystal, since a real one's defects can outnumber so few carriers. At 900 K the coefficient can be tens of μV/K off, since the sums count no state over 18 kT from the Fermi level. At 300 and 600 K the gap is too wide for the sums to give them."]}, "run_times": {"this_property": ["r²SCAN single point, 2 runs (10 atoms): 12 s (30 k-points) and 18 s (108 k-points) on 4 vCPUs (AMD EPYC).", "r²SCAN single point with band energies (10 atoms, 30 k-points, bands at 64 k-points): 11 s on 16 vCPUs (AMD EPYC).", "r²SCAN single point with band energies, 3 runs (10 atoms, 30 k-points): from 13 s (bands at 20 k-points) to 20 s (bands at 36 k-points) on 4 vCPUs (AMD EPYC), summing to 48 s.", "r²SCAN+SOC single point with band energies, 7 runs (10 atoms, 30 k-points): from 17 s (bands at 7 k-points) to 78 s (bands at 88 k-points) on 16 vCPUs (Intel Xeon), summing to 6.3 min.", "Gaussian-process model of a hybrid's correction to the bands, 3 runs: 1 s each on 4 vCPUs (Intel Xeon), summing to 3 s.", "HSE06+SOC single point with band energies, 2 runs (10 atoms, 16 k-points, light settings): 2.5 min (bands at 12 k-points) and 3.4 min (bands at 18 k-points) on 16 vCPUs (Intel Xeon).", "BoltzTraP2, band interpolation and Boltzmann transport (10 atoms, 8 bands, 443 irreducible k-points): 3 s on 4 vCPUs (Intel Xeon).", "BoltzTraP2, band interpolation and search for valleys (10 atoms, 8 bands, 443 irreducible k-points): 2 s on 4 vCPUs (Intel Xeon).", "Together these used 3.4 vCPU-hours."]}}